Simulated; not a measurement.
{"formula": "TaSe3", "space_group": "P2_1/m", "property": "Raman spectrum", "method": {"name": "harmonic modes at Γ, from force constants by displacements in r²SCAN+rVV10", "program": "The DFT code, with our own scripts for the modes and their symmetries", "known_error": "In our tests on 8 metals, half of 23 measured Raman lines were met within 2.1%, but three were 13 to 15% off."}, "notes": ["Only a few kinds of bond are examined in naming a mode's motion, so it may also stretch others.", "The lines' areas aren't calculated.", "The k-points can move a metal's low modes far: in our tests a denser mesh raised one by half in one metal, and made a large imaginary one real in another.", "The values leave out spin–orbit coupling."], "caution": "Some of these results are doubtful; see the notes after them.", "structure": {"cell": {"a": 9.895, "b": 3.51, "c": 10.503, "beta": 106.57}, "sites": [["Ta", "2e", 0.048, 0.25, 0.3288], ["Ta", "2e", 0.3746, 0.25, 0.8072], ["Se", "2e", 0.119, 0.25, 0.601], ["Se", "2e", 0.4253, 0.25, 0.0852], ["Se", "2e", 0.5795, 0.25, 0.3632], ["Se", "2e", 0.7425, 0.25, 0.6132], ["Se", "2e", 0.798, 0.25, 0.1319], ["Se", "2e", 0.9218, 0.25, 0.8447]], "relaxed_in": "r²SCAN+rVV10", "starting_structure": "a calculated one from the Materials Project"}, "values": {"lines_allowed_by_symmetry": 24, "strongest_line_cm-1": null, "strongest_line_percent_of_area": null, "strongest_line_efficiency_1e-9_per_cm_per_sr": null, "total_efficiency_1e-9_per_cm_per_sr": null, "lines": [{"frequency_cm-1": 53, "symmetry": "Ag", "kinetic_energy_and_motion": "Se 57%, Ta 43%"}, {"frequency_cm-1": 61, "symmetry": "Bg", "kinetic_energy_and_motion": "Se 56%, Ta 44%"}, {"frequency_cm-1": 77, "symmetry": "Bg", "kinetic_energy_and_motion": "Ta 54%, Se 46%"}, {"frequency_cm-1": 84, "symmetry": "Ag", "kinetic_energy_and_motion": "Se 61%, Ta 39%"}, {"frequency_cm-1": 101, "symmetry": "Ag", "kinetic_energy_and_motion": "Ta 51%, Se 49%"}, {"frequency_cm-1": 108, "symmetry": "Ag", "kinetic_energy_and_motion": "Se 62%, Ta 38%"}, {"frequency_cm-1": 121, "symmetry": "Ag", "kinetic_energy_and_motion": "Se 63%, Ta 37%"}, {"frequency_cm-1": 127, "symmetry": "Bg", "kinetic_energy_and_motion": "Se 81%, Ta 19%"}, {"frequency_cm-1": 127, "symmetry": "Ag", "kinetic_energy_and_motion": "Se 81%, Ta 19%"}, {"frequency_cm-1": 140, "symmetry": "Bg", "kinetic_energy_and_motion": "Se 99%"}, {"frequency_cm-1": 142, "symmetry": "Ag", "kinetic_energy_and_motion": "Se 90%"}, {"frequency_cm-1": 142, "symmetry": "Bg", "kinetic_energy_and_motion": "Se 99%"}, {"frequency_cm-1": 153, "symmetry": "Bg", "kinetic_energy_and_motion": "Se 95%"}, {"frequency_cm-1": 163, "symmetry": "Ag", "kinetic_energy_and_motion": "Se 96%"}, {"frequency_cm-1": 176, "symmetry": "Ag", "kinetic_energy_and_motion": "Se 86%"}, {"frequency_cm-1": 183, "symmetry": "Bg", "kinetic_energy_and_motion": "Se 60%, Ta 40%; stretches Ta–Se"}, {"frequency_cm-1": 186, "symmetry": "Bg", "kinetic_energy_and_motion": "Se 63%, Ta 37%; stretches Ta–Se"}, {"frequency_cm-1": 201, "symmetry": "Ag", "kinetic_energy_and_motion": "Se 97%; stretches Ta–Se"}, {"frequency_cm-1": 208, "symmetry": "Ag", "kinetic_energy_and_motion": "Se 70%, Ta 30%; stretches Ta–Se"}, {"frequency_cm-1": 217, "symmetry": "Ag", "kinetic_energy_and_motion": "Se 83%, Ta 17%; stretches Ta–Se"}, {"frequency_cm-1": 227, "symmetry": "Ag", "kinetic_energy_and_motion": "Se 91%; stretches Ta–Se"}, {"frequency_cm-1": 237, "symmetry": "Ag", "kinetic_energy_and_motion": "Se 68%, Ta 32%; stretches Ta–Se"}, {"frequency_cm-1": 240, "symmetry": "Ag", "kinetic_energy_and_motion": "Se 74%, Ta 26%; stretches Ta–Se"}, {"frequency_cm-1": 262, "symmetry": "Ag", "kinetic_energy_and_motion": "Se 72%, Ta 28%; stretches Ta–Se"}], "optical_modes_by_where_symmetry_allows_them": {"Raman": "16Ag + 8Bg", "infrared": "7Au + 14Bu"}}, "ground_state": {"method": "r²SCAN+rVV10", "program": "dft", "energy_above_hull_meV_per_atom": 0, "magnetic_order": "none"}, "notes_on_the_results": {"notes": ["In r²SCAN+rVV10 the crystal has no gap, so any laser would be in resonance.", "A separate calculation of its harmonic spectrum, by frozen waves, found no imaginary mode at its own wavevectors.", "The remaining notes are on the crystal's structure and ground state.", "The ground state's bands, in r²SCAN+rVV10, touch or overlap only slightly, and that functional can close a real gap."]}, "run_times": {"this_property": ["r²SCAN+rVV10 finite-difference Γ-point phonons with their ground state (16 atoms, 264 k-points): 31 min on 16 vCPUs (AMD EPYC)."]}}